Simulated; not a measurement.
{"formula": "ScGa", "space_group": "Cmmm", "property": "electric field gradients and quadrupole couplings", "method": {"name": "r²SCAN", "program": "dft", "known_error": "In our tests on 74 crystals, none a known magnet or with a U, 83 quadrupole couplings lay typically 10% from the measured ones, but small ones can be far off, and in four salts with nearly degenerate d orbitals Fe's Mössbauer splittings were mostly 1.6 to 3 times too large."}, "notes": ["The gradients are for atoms at rest. Vzz is the tensor's principal value of largest size. A coupling is the size of eQVzz/h, for the isotope's tabulated quadrupole moment Q (Stone, IAEA, INDC(NDS)-0833, 2021).", "The gradients are those of the magnetic state, whose order, uneven filling of the orbitals or slight distortion can give a site a gradient or an asymmetry that the structure's symmetry forbids. Where it makes a site's atoms differ, the largest is given. An NQR line leaves out the hyperfine field of that order, which would split it."], "caution": "Some of these results are doubtful; see the notes after them.", "values": {"sites": {"Sc": {"Vzz_1e21_V_per_m2": -0.49, "asymmetry": 0.19, "isotope": "45Sc", "quadrupole_coupling_size_MHz": 2.6, "highest_NQR_line_MHz": 0.554}, "Ga": {"Vzz_1e21_V_per_m2": -5.74, "asymmetry": 0.79, "Vzz_axis": "along b", "isotope": "69Ga", "quadrupole_coupling_size_MHz": 23.7, "highest_NQR_line_MHz": 13.0}}}, "structure": {"cell": {"a": 6.327, "b": 7.729, "c": 3.044}, "sites": [["Sc", "4i", 0, 0.2246, 0], ["Ga", "4h", 0.2892, 0, 0.5]], "relaxed_in": "r²SCAN", "starting_structure": "a calculated one from the Alexandria database"}, "ground_state": {"method": "r²SCAN", "program": "dft", "energy_above_hull_meV_per_atom": 36, "magnetic_order": "antiferromagnetic"}, "notes_on_the_results": {"notes": ["By Löwdin's projections, Ga's p orbital along the axis of Vzz holds 0.98 electrons, and the two across it 0.79 each on average. These counts move charge from anions to cations, so they compare only between sites with like neighbours, and to about 0.03 electron. In our tests an imbalance of under 0.2 electron followed the gradient poorly.", "At Sc, a coarser mesh of k-points may change the gradient by up to a quarter, or by 0.04 × 10²¹ V/m² where it is small.", "The remaining notes are on the crystal's structure and ground state.", "The crystal lies 36 meV per atom above another structure of this formula, a measured one (COD 2310243) in space group Cmcm.", "DFT often gives a metal weak moments that the real one lacks, so this one's may not be real."]}, "run_times": {"this_property": ["r²SCAN single point with electric field gradients, 2 runs (8 atoms, spin-polarised): 26 s (1,260 k-points) and 50 s (2,720 k-points) on 16 vCPUs (AMD EPYC).", "r²SCAN single point (8 atoms, 1,440 k-points, spin-polarised): 29 s on 16 vCPUs (AMD EPYC).", "Together these used 28 vCPU-minutes."]}}